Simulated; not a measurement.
{"what": "The passage of one Cs atom through monolayer h-BN with a four-atom hole (one B and its three neighbours).", "series": ["Metals through monolayer h-BN with a four-atom hole (one B and its three neighbours) (the metal changes)", "Cs through openings in monolayer h-BN (the opening changes)"], "method": "Plane-wave PAW DFT in our DFT code, with a smooth cutoff about 510 eV, Gaussian smearing of 0.01 eV, a dipole correction and a search for lower electronic states at each minimum and top. Structures, and every value that names no other method, are from r²SCAN+rVV10 on Γ alone, at its own lattice constant. The values of HSE06+rVV10, rev-vdW-DF2, RPBE are single points at those structures, and not their own minima or saddles. HSE06's rVV10 has our DFT code's own fitted damping. RPBE has no dispersion. The periodic cell is neutral, with one guest, and the sheet free-standing, with no substrate, metal film or field. Energies are static, with no zero-point or thermal terms, and with collinear spin and no spin–orbit coupling.", "search": "The learned potential PET-MAD-S 1.6 proposed the structures: it dropped the atom on up to ten spots of each face (or of one, where they're alike) and put it at 16 random places in the sheet, all within 3.1 Å of the defect's middle, and relaxed 15 ways through, of which 1 had its minima relaxed in DFT. The minima and tops given here were then relaxed in r²SCAN+rVV10, with every atom free and the cell fixed, the tops by a climbing elastic band. The atom was also dropped into the widest channel in r²SCAN+rVV10 itself. The path is the lowest over all those hops, which may be joined through copies by symmetry. Hops that looked far lower than the highest weren't climbed. No path was tried on which the atom stays behind in place of one of the sheet's, so a lower route may exist.", "lab_check": "The barriers are unchecked, as we found no measured one for a metal's passage through a known opening. Against related measurements, mostly on supported sheets or bulk crystals, r²SCAN+rVV10 missed two of our marks. Taking a top under the free atom's energy plus 0.3 eV as passable, it gave 4 of 5 reported outcomes (3 of them inferred with DFT's help), but not the only one that was blocked, Au at bilayer silica. For K on graphene it gave a binding 46% (0.46 eV) stronger, and a height just over 7% lower, than those on graphite, against marks of 25% and 7%. It met our marks on 6 bond lengths in graphene's holes (1.2% off on average; 4 are EXAFS fits of N-doped carbon powders) and on adatoms' sites and magnetism (5 of 6 right, but not Co's site).", "known_errors": "The search can miss a lower path or minimum. A second one, with other random starts and twice the effort, moved 5 of 58 random cases' barriers by over 0.1 eV: one down by 0.4 eV (53%), and four up by 8 to 14%. Another learned potential led DFT to a barrier over 0.1 eV lower in 2 of 27 (by 4 to 5%), and to such a deeper minimum in 1 of 28 (by 7% of its binding). Cells about twice as large moved 10 barriers by 0.05 eV on average (1.5% of their mean, but 45% of the smallest), and their binding energies by up to 7%, though the cases that depend most on the k-mesh weren't among them. In 4 cases VASP, on the same structures, differed by up to 0.02 eV in the barrier (at most 8%) and up to 0.13 eV in the binding energy (29% of that one).", "definitions": "A minimum counts if the guest has pulled none of the sheet's atoms from its place and lies within 3.9 Å of the defect's axis, or else only where no other was found. A landing is the lowest such one that an atom dropped from that side relaxed into, which can lie within the sheet, or at which the proposed paths stopped at over 0.5 Å from the middle on that side, if the way from there has the same top. A barrier is the path's top over that landing, so it leaves out the energy to get away again afterwards. The binding energy is the free atom's and the empty sheet's, less that of the deepest minimum that counts, which needn't lie on the path. A height is over the sheet's middle plane, as that lies about the atom. The solid metal is bcc Cs.", "empty_sheet": {"cell": "B35N33", "unstrained_lattice_constant_A": 2.499, "faces_are_alike": true, "widest_straight_channel_radius_to_the_nuclei_A": 2.35, "buckling_A": 0.0, "cell_moment_muB": {"r²SCAN+rVV10": 0.0, "HSE06+rVV10": 0.0, "rev-vdW-DF2": 0.0, "RPBE": 0.0}, "highest_filled_and_lowest_empty_level_from_the_upper_vacuum_eV": {"r²SCAN+rVV10": [-6.24, -2.05], "HSE06+rVV10": [-6.78, -1.82]}, "about": "This is the lowest form that was found from starts near the plain cut. One whose atoms have hopped to other sites could be lower.", "largest_move_as_the_opening_relaxed_A": 0.27}, "free_atom_moment_muB": {"r²SCAN+rVV10": 1.0, "HSE06+rVV10": 1.0, "rev-vdW-DF2": 1.0, "RPBE": 1.0}, "energies": {"barrier_from_above_eV": {"r²SCAN+rVV10": 6.89, "HSE06+rVV10": 6.52, "rev-vdW-DF2": 6.81, "RPBE": 7.33}, "binding_energy_eV": {"r²SCAN+rVV10": 1.05, "HSE06+rVV10": 0.9, "rev-vdW-DF2": 0.88, "RPBE": 0.49}, "top_over_the_free_atom_eV": {"r²SCAN+rVV10": 5.84, "HSE06+rVV10": 5.62, "rev-vdW-DF2": 5.93, "RPBE": 6.84}, "deepest_minimum_over_the_solid_metal_eV": {"r²SCAN+rVV10": -0.27}, "top_over_the_solid_metal_eV": {"r²SCAN+rVV10": 6.61}, "deepest_minimum_over_an_adatom_on_the_perfect_sheet_eV": {"r²SCAN+rVV10": -0.77, "HSE06+rVV10": -0.62, "rev-vdW-DF2": -0.58, "RPBE": -0.58}, "top_over_an_adatom_on_the_perfect_sheet_eV": {"r²SCAN+rVV10": 6.11, "HSE06+rVV10": 5.9, "rev-vdW-DF2": 6.23, "RPBE": 6.75}}, "agreement": {"barrier_from_above": "The 4 functionals span 0.81 eV (12% of r²SCAN+rVV10's value), and agree on the sign.", "binding_energy": "The 4 functionals span 0.56 eV (53% of r²SCAN+rVV10's value), and agree on the sign.", "top_over_the_free_atom": "The 4 functionals span 1.22 eV (21% of r²SCAN+rVV10's value), and agree on the sign."}, "rates": {"about": "log₁₀ of the passages a second of an atom at the upper landing, by Arrhenius's law with an assumed, and not calculated, attempt frequency of 10¹³ per second. It leaves out getting away on the far side, and the atom's leaving by easier ways.", "at_100_C": {"r²SCAN+rVV10": -80.1, "HSE06+rVV10": -75.1, "rev-vdW-DF2": -79.0, "RPBE": -86.0, "spread_in_decades": 10.9}, "at_400_C": {"r²SCAN+rVV10": -38.6, "HSE06+rVV10": -35.8, "rev-vdW-DF2": -38.0, "RPBE": -41.9, "spread_in_decades": 6.1}}, "landing_from_above": {"height_A": 2.43, "nearest_neighbours_A": {"B": [3.28, 3.28, 3.4, 3.4, 3.48, 3.48]}, "guest_hirshfeld_moment_muB": 0.1, "guest_bader_charge_e": 0.83, "largest_move_of_a_sheet_atom_A": 0.07, "cell_moment_muB": {"r²SCAN+rVV10": 1.0, "HSE06+rVV10": 1.0, "rev-vdW-DF2": 1.0, "RPBE": 1.0}, "highest_filled_and_lowest_empty_level_from_the_upper_vacuum_eV": {"r²SCAN+rVV10": [-1.86, -1.56], "HSE06+rVV10": [-2.02, -1.37]}}, "top_of_the_path": {"height_A": -0.0, "nearest_neighbours_A": {"B": [2.49, 2.49, 2.53, 2.53, 2.54, 2.54], "N": [2.74, 2.74, 2.78]}, "guest_hirshfeld_moment_muB": 0.13, "guest_bader_charge_e": 0.6, "largest_move_of_a_sheet_atom_A": 0.21, "cell_moment_muB": {"r²SCAN+rVV10": 1.0, "HSE06+rVV10": 1.0, "rev-vdW-DF2": 1.0, "RPBE": 1.0}, "highest_filled_and_lowest_empty_level_from_the_upper_vacuum_eV": {"r²SCAN+rVV10": [-2.83, -2.34], "HSE06+rVV10": [-2.98, -2.14]}, "energy_of_bending_the_sheet_alone_eV": 1.7}, "path": {"about": "From above to below, in r²SCAN+rVV10. Energies count from the landing from above, and the images' include the smearing's entropy.", "steps": [{"minimum_eV": 0.0, "height_A": 2.43, "nearest_neighbours_A": {"B": [3.28, 3.28, 3.4, 3.4, 3.48, 3.48]}}, {"hop": "climbed", "top_eV": 6.89, "images_height_A": [2.43, 1.92, 0.97, -0.0, -0.65, -1.38, -2.01, -2.43], "images_eV": [0.0, 0.42, 3.78, 6.89, 5.28, 1.99, 0.27, 0.0], "images_cell_moment_muB": [1.0, 1.0, 1.0, 1.0, 1.0, 1.0, 1.0, 1.0]}, {"minimum_eV": 0.0, "height_A": -2.43, "nearest_neighbours_A": {"B": [3.28, 3.28, 3.4, 3.4, 3.48, 3.48]}}], "crosses_this_far_from_the_axis_A": 0.0}, "structures": {"about": "Cartesian positions in Å, from r²SCAN+rVV10, of the guest and of 24 of the sheet's atoms about its way.", "cell": [[14.996, 0.0, 0.0], [-7.498, 12.987, 0.0], [0.0, 0.0, 14.0]], "empty": ["B -1.00 2.13 0.00", "N -1.22 3.57 0.00", "B 2.49 -4.29 0.00", "B 1.34 -1.93 0.00", "N 2.48 -2.84 0.00", "B 2.34 -0.19 0.00", "N 3.70 -0.73 0.00", "B 1.00 2.13 0.00", "N 2.26 1.31 0.00", "B 0.00 4.34 0.00", "N 1.22 3.57 0.00", "B 3.76 -2.17 0.00", "B 3.61 2.09 0.00", "B -4.96 -0.01 0.00", "N -3.70 -0.73 0.00", "B -2.49 -4.29 0.00", "B -3.76 -2.17 0.00", "N -2.48 -2.84 0.00", "B -2.34 -0.19 0.00", "B -3.61 2.09 0.00", "N -2.26 1.31 0.00", "B 0.00 -4.17 0.00", "B -1.34 -1.93 0.00", "N 0.00 -2.61 0.00"], "landing_from_above": ["Cs 0.00 0.15 2.43", "B -0.93 2.13 -0.01", "N -1.21 3.59 -0.01", "B 2.49 -4.30 -0.01", "B 1.35 -1.94 0.00", "N 2.49 -2.84 -0.01", "B 2.35 -0.18 0.00", "N 3.71 -0.74 0.00", "B 0.93 2.13 -0.01", "N 2.25 1.29 0.03", "B 0.00 4.36 -0.02", "N 1.21 3.59 -0.01", "B 3.76 -2.17 -0.02", "B 3.60 2.08 0.02", "B -4.96 -0.01 0.00", "N -3.71 -0.74 -0.01", "B -2.49 -4.29 -0.01", "B -3.76 -2.17 -0.02", "N -2.49 -2.84 -0.01", "B -2.35 -0.18 0.00", "B -3.60 2.08 0.02", "N -2.25 1.29 0.02", "B 0.00 -4.19 0.02", "B -1.34 -1.94 0.00", "N 0.00 -2.63 0.03"], "top_of_the_path": ["Cs 0.00 -0.01 0.00", "B -1.02 2.27 -0.01", "N -1.23 3.68 -0.01", "B 2.51 -4.36 0.00", "B 1.38 -2.14 0.00", "N 2.54 -2.92 0.00", "B 2.53 -0.11 0.00", "N 3.79 -0.75 0.00", "B 1.02 2.27 -0.01", "N 2.37 1.37 -0.01", "B 0.00 4.41 -0.01", "N 1.23 3.68 -0.01", "B 3.79 -2.19 0.00", "B 3.66 2.13 -0.01", "B -5.01 0.00 0.00", "N -3.79 -0.75 0.00", "B -2.51 -4.36 0.00", "B -3.79 -2.19 0.01", "N -2.54 -2.92 0.01", "B -2.53 -0.11 0.00", "B -3.66 2.12 0.00", "N -2.37 1.37 -0.01", "B 0.00 -4.28 0.00", "B -1.38 -2.14 0.00", "N 0.00 -2.79 0.00"]}, "run_times": ["relaxation with r²SCAN+rVV10 in our DFT code (2 atoms): 4 s on 8 vCPUs (AMD EPYC).", "starting structures, relaxed by the learned potential PET-MAD-S 1.6 (68 atoms): 52 s on 4 vCPUs (AMD EPYC).", "r²SCAN+rVV10 relaxations in our DFT code, with searches for lower electronic states, 22 runs (68 to 69 atoms): 28 to 433 s each on 16 vCPUs (AMD EPYC, Intel Xeon).", "a search for resting places and paths, by the learned potential PET-MAD-S 1.6 (69 atoms): 394 s on 8 vCPUs (AMD EPYC).", "r²SCAN+rVV10 climbing elastic band in our DFT code, with a search for lower electronic states at its top (69 atoms): 1,350 s on 16 vCPUs (Intel Xeon).", "single points in our DFT code, with searches for lower electronic states, by r²SCAN+rVV10, rev-vdW-DF2, RPBE, 4 runs (1 to 69 atoms): 40 to 156 s each on 16 vCPUs (AMD EPYC, Intel Xeon).", "HSE06+rVV10 single point in our DFT code, started from r²SCAN+rVV10's, with searches for lower electronic states, 2 runs (69 atoms): 20 to 33 s each on one H100.", "single points in our DFT code, with searches for lower electronic states, by r²SCAN+rVV10 (68 atoms): 33 s on 16 vCPUs (AMD EPYC).", "HSE06+rVV10 single point in our DFT code, started from r²SCAN+rVV10's, with searches for lower electronic states, 2 runs (1 to 68 atoms): 12 to 24 s each on one H200.", "r²SCAN+rVV10 relaxation of the solid metal in our DFT code (1 atoms): 27 s on 8 vCPUs (AMD EPYC)."]}